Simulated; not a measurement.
{"formula": "Sr2Cu2HfS5", "space_group": "C2/m", "property": "elastic stiffness", "method": {"name": "r²SCAN, from the stresses under strains of about 1% with the atoms relaxed, at 0 K", "program": "dft", "known_error": "In our tests of r²SCAN on semiconductors and insulators without moments, the bulk modulus was typically 6% from the measured one (167 crystals), and the shear modulus 4%, mostly too high (57)."}, "notes": ["The constants are the independent ones, in Voigt's notation, with x along a and y in the plane of a and b.", "The first three moduli are a polycrystal's, as Hill's means of Reuss's and Voigt's bounds, and they give the sound speeds and the Debye temperature. The hydrostatic bulk modulus is a single crystal's, in the limit of zero pressure. The minimum conductivity is Cahill's estimate of what vibrations alone would carry in the same solid fully disordered, at high temperature, and isn't the crystal's.", "An elastically stable crystal can still have unstable vibrations.", "The values leave out spin–orbit coupling.", "The remaining notes are on the crystal's structure and ground state.", "r²SCAN puts Cu's and Ag's filled d levels too high, so such a compound's gap is typically 0.6 to 1.1 eV too narrow, and can close."], "structure": {"cell": {"a": 13.05, "b": 3.863, "c": 9.147, "beta": 116.62}, "sites": [["Sr", "4i", 0.1737, 0, 0.7039], ["Cu", "4i", 0.4434, 0, 0.7055], ["Hf", "2a", 0, 0, 0], ["S", "2d", 0, 0.5, 0.5], ["S", "4i", 0.1532, 0, 0.2974], ["S", "4i", 0.3863, 0, 0.0558]], "relaxed_in": "r²SCAN", "starting_structure": "a calculated one, made by putting other elements into a structure from the Materials Project or the Crystallography Open Database and relaxing it with the learned potential PET-OMat"}, "values": {"bulk_modulus_GPa": 63.0, "shear_modulus_GPa": 34.0, "young_modulus_GPa": 86.4, "poisson_ratio": 0.27, "elastically_stable": true, "elastic_constants_GPa": {"C11": 98.2, "C12": 39.8, "C13": 48.9, "C22": 149, "C23": 30.4, "C33": 88.9, "C44": 29.9, "C55": 32.6, "C66": 44.8, "C15": 0.4, "C25": 1.4, "C35": -2.7, "C46": 8.5}, "density_g_per_cm3": 5.16, "hydrostatic_bulk_modulus_GPa": 62.1, "bulk_modulus_bounds_GPa": [62.1, 63.8], "shear_modulus_bounds_GPa": [32.1, 35.9], "universal_anisotropy_index": 0.62, "bulk_over_shear_modulus": 1.85, "young_moduli_along_x_y_z_GPa": [67.4, 131, 63.4], "linear_compressibilities_along_x_y_z_per_TPa": [5.03, 3.91, 7.15], "longitudinal_sound_speed_km_per_s": 4.58, "transverse_sound_speed_km_per_s": 2.57, "mean_sound_speed_km_per_s": 2.86, "debye_temperature_K": 310, "minimum_lattice_thermal_conductivity_W_per_m_K": 0.72}, "ground_state": {"method": "r²SCAN", "program": "dft", "energy_above_hull_meV_per_atom": 0, "magnetic_order": "none"}, "run_times": {"this_property": ["r²SCAN relaxation in a fixed cell for the elastic constants, 8 runs (10 atoms, 15×15×15 k-mesh): from 7.3 min to 13 min (both of those: 6 steps) on 16 vCPUs, summing to 82 min."]}}